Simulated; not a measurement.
{"formula": "K3In(IO3)6", "space_group": "P-1", "property": "effective masses", "method": {"name": "r²SCAN without spin–orbit coupling or phonons, as the bare bands' conductivity masses, averaged over each edge's carriers at 300 K", "program": "The DFT code and BoltzTraP2 26.3.1", "known_error": "We have no test on bands as narrow as its holes', whose masses depend strongly on the functional, and whose real carriers often hop as small polarons, while in our tests the electrons' masses of 12 semiconductors were 8% off HSE06's."}, "notes": ["A carrier's mass is the harmonic mean over directions.", "The distance to the next band is the least at one k-point, among the states within 0.1 eV of the edge.", "Spin–orbit coupling on its heavy atoms can change the masses markedly.", "Coordinates of k are in the reciprocal axes of the conventional cell.", "The remaining notes are on the crystal's structure and ground state.", "The gap in r²SCAN is typically 20 to 30% too narrow, by our tests."], "structure": {"cell": {"a": 6.938, "b": 7.066, "c": 10.648, "alpha": 98, "beta": 108.84, "gamma": 102.73}, "sites": [["K", "1a", 0, 0, 0], ["K", "2i", 0.3717, 0.0371, 0.7919], ["In", "1g", 0, 0.5, 0.5], ["I", "2i", 0.1382, 0.5592, 0.8798], ["I", "2i", 0.2171, 0.9673, 0.3977], ["I", "2i", 0.4386, 0.4652, 0.3056], ["O", "2i", 0.0049, 0.8559, 0.2347], ["O", "2i", 0.0555, 0.6159, 0.7097], ["O", "2i", 0.1109, 0.421, 0.0997], ["O", "2i", 0.115, 0.8189, 0.5043], ["O", "2i", 0.298, 0.807, 0.971], ["O", "2i", 0.312, 0.4639, 0.5408], ["O", "2i", 0.3893, 0.1968, 0.2637], ["O", "2i", 0.4133, 0.8473, 0.3765], ["O", "2i", 0.4418, 0.4625, 0.8144]], "relaxed_in": "r²SCAN", "starting_structure": "a measured one from the Crystallography Open Database"}, "values": {"electron_mass_mₑ": 1.4, "electron_masses_by_direction_mₑ": {"at 20° from c": 0.86, "at 6° from a": 1.6, "at 13° from the normal to the ac plane": 3.0}, "electron_density_of_states_mass_mₑ": 2.3, "effective_density_of_conduction_states_at_300_K_per_cm3": 8.7e+19, "conduction_bottom_at": "near k = (−0.24, 0.26, 0.55)", "distance_to_the_next_conduction_band_eV": 0.27, "hole_mass_mₑ": 5.2, "hole_masses_by_direction_mₑ": {"at 12° from [1−11]": 3.4, "at 27° from the normal to the ac plane": 5.4, "at 9° from [10−1]": 10}, "hole_density_of_states_mass_mₑ": 5.5, "effective_density_of_valence_states_at_300_K_per_cm3": 3.2e+20, "valence_top_at": "zone-boundary point k = (−0.5, 0.5, 0.5)", "distance_to_the_next_valence_band_eV": 0.02}, "ground_state": {"method": "r²SCAN", "program": "dft", "energy_above_hull_meV_per_atom": 0, "magnetic_order": "none"}, "run_times": {"this_property": ["r²SCAN single point with band energies, 6 runs (28 atoms, 24 k-points): from 10 s (bands at 1 k-point) to 67 s (bands at 264 k-points) on 16 vCPUs (AMD EPYC), summing to 4.3 min.", "BoltzTraP2, band interpolation and Boltzmann transport (28 atoms, 6 bands, 577 irreducible k-points): 7 s on 4 vCPUs (AMD EPYC).", "Together these used 70 vCPU-minutes."]}}